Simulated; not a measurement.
{"formula": "La2RhPd3As4", "space_group": "P-4m2", "property": "electric field gradients and quadrupole couplings", "method": {"name": "r²SCAN", "program": "dft", "known_error": "In our tests on 74 crystals, 83 quadrupole couplings of various elements lay typically 10% from the measured ones, and within 25% four times in five, though small ones can be far off."}, "notes": ["The gradients are for atoms at rest. Vzz is the tensor's principal value of largest size. A coupling is the size of eQVzz/h, for the isotope's tabulated quadrupole moment Q (Stone, IAEA, INDC(NDS)-0833, 2021). A site's number counts its element's sites in the structure's order."], "caution": "Some of these results are doubtful; see the notes after them.", "values": {"sites": {"La": {"Vzz_1e21_V_per_m2": 1.3, "asymmetry": 0.79, "isotope": "139La", "quadrupole_coupling_size_MHz": 6.48, "highest_NQR_line_MHz": 1.3}, "Rh": {"Vzz_1e21_V_per_m2": -1.63, "asymmetry": 0.0}, "Pd1": {"Vzz_1e21_V_per_m2": null}, "Pd2": {"Vzz_1e21_V_per_m2": null}, "As1": {"Vzz_1e21_V_per_m2": -10.1, "asymmetry": 0.0, "Vzz_axis": "along c", "isotope": "75As", "quadrupole_coupling_size_MHz": 75.7, "highest_NQR_line_MHz": 37.9}, "As2": {"Vzz_1e21_V_per_m2": -10.9, "asymmetry": 0.0, "Vzz_axis": "along c", "isotope": "75As", "quadrupole_coupling_size_MHz": 82.0, "highest_NQR_line_MHz": 41.0}, "As3": {"Vzz_1e21_V_per_m2": -2.19, "asymmetry": 0.3, "Vzz_axis": "at right angles to c", "isotope": "75As", "quadrupole_coupling_size_MHz": 16.5, "highest_NQR_line_MHz": 8.37}}}, "structure": {"cell": {"a": 4.428, "c": 9.918}, "sites": [["La", "2g", 0, 0.5, 0.2501], ["Rh", "1a", 0, 0, 0], ["Pd", "1b", 0.5, 0.5, 0], ["Pd", "2g", 0, 0.5, 0.6208], ["As", "1c", 0.5, 0.5, 0.5], ["As", "1d", 0, 0, 0.5], ["As", "2g", 0, 0.5, 0.8715]], "relaxed_in": "r²SCAN", "starting_structure": "a calculated one from the Alexandria database"}, "ground_state": {"method": "r²SCAN", "program": "dft", "energy_above_hull_meV_per_atom": 60, "magnetic_order": "none"}, "notes_on_the_results": {"notes": ["In 10²¹ V/m², Vzz comes out as +1.87 (asymmetry 0.00) at Pd1 and +1.21 (asymmetry 0.99) at Pd2. That isn't given as a value, since it's what is left of large parts that cancel, on which our codes have disagreed.", "By Löwdin's projections, As1's p orbital along the axis of Vzz holds 1.30 electrons, and the two across it 1.13 each on average; As2's p orbital along the axis of Vzz holds 1.31 electrons, and the two across it 1.13 each on average; As3's p orbital along the axis of Vzz holds 1.23 electrons, and the two across it 1.22 each on average. These counts move charge from anions to cations, so they compare only between sites with like neighbours, and to about 0.03 electron. In our tests an imbalance of under 0.2 electron followed the gradient poorly.", "At La and Rh, a coarser mesh of k-points may change the gradient by up to a quarter, or by 0.04 × 10²¹ V/m² where it is small.", "Where the asymmetry is near 1, Vzz's sign and axis say little."]}, "run_times": {"this_property": ["r²SCAN single point with electric field gradients (10 atoms, 2,028 k-points): 64 s on 16 vCPUs (AMD EPYC).", "r²SCAN single point with electric field gradients (10 atoms, 968 k-points): 69 s on 4 vCPUs (AMD EPYC).", "r²SCAN single point (10 atoms, 486 k-points): 70 s on 4 vCPUs (AMD EPYC).", "Together these used 26 vCPU-minutes."]}}